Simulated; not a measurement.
{"material": "amorphous Sm₀.₉Sc₀.₁O₁.₅ on 4H-SiC", "family": "amorphous insulators on GaN and silicon carbide", "design": {"channel": "4H-SiC", "host": "Sm", "guest": "Sc", "share": 0.1, "nitrogen": 0}, "what": "one cell of amorphous Sm₀.₉Sc₀.₁O₁.₅", "formula": "Sc4Sm34O57", "method": "Quenched from the melt with the learned potential PET-MAD, which also gave the vibrations, and relaxed with its cell in r²SCAN (our DFT code). The gap with vibrations is from one snapshot, so its difference from the gap at rest is noisy. A gap is at Γ. It passes over one filled level for every 20 anions, and up to as many empty ones that are spread over fewer than ten atoms. The optical permittivity is from r²SCAN in VASP.", "check_against_measurements": {"summary": "Barriers for holes were compared with 18 photoemission values from three groups, mostly of simple oxides on GaN. A change of insulator within one group's values was 0.63 eV off, against 1.03 eV for predicting no change, but among the metal oxides alone it was hardly better than predicting no change. Barriers for electrons failed the same check (1.6 eV off, no better than no change), and oxynitrides, the interface's own dipole and the other properties are unchecked.", "properties": {"barrier for holes": {"bar": "missed, with an error in a change of 0.63 eV, where 0.5 was allowed and predicting no change gives 1.03", "least_change_taken_as_resolved": "0.65 eV"}}, "failed": {"barrier for electrons": "an error in a change of 1.63 eV, against a bar of 0.50 and 1.60 for predicting no change"}}, "known_limit": "Against 12 measured cases on GaN and SiC, ten of this method's conduction edges were within about 0.8 eV, as often high as low. MgO's was about 3 eV too low, and that of an oxide of Al and Ti 1.5 eV too high. So a change in the barrier for electrons between insulators was no better than predicting none. Where our DFT code holds a lanthanide's 4f shell in the core, it uses pslibrary's PAW files with an added f projector. That projector was set by agreement with VASP, so a repeat in VASP isn't wholly independent.", "caveats": ["The learned potential treated Sm as Y. DFT has Sm with its 4f shell in the core, so the edges leave out any 4f levels.", "By our own rule, a cell is partly crystallised if its cations' strongest Bragg peak is over half a perfect crystal's. Glassy ones have 0.15 to 0.4 of it, and some lie between.", "The hybrid's gaps of these glasses can miss those of real films by about 2 eV either way. Silica's is 9.9 eV against a measured 8.9 (Afanas'ev and Stesmans, 2000), and MgO's barriers on GaN are 2.3 eV for holes and 0.1 for electrons, against a measured 1.2 and 2.8 (Supardan and colleagues, 2019)."], "quench_ps": 13.8, "partly_crystallised": true, "density_g_cm3": 6.72, "optical_permittivity_zz": 3.985, "gap_ev": {"r2scan": 3.258, "hse06": 4.233, "dielectric_dependent_pbe0": 4.97, "dielectric_dependent_pbe0_with_vibrations": 4.875}, "cations": {"Sc": {"anions_around": 5.25, "median_bond_angstrom": 2.122}, "Sm": {"anions_around": 6.059, "median_bond_angstrom": 2.353}}, "largest_force_left_ev_angstrom": 0.027, "structure_from_learned_potential": {"lattice_angstrom": [[11.255, 0.0, 0.0], [0.0, 11.255, 0.0], [0.0, 0.0, 11.255]], "sites_fractional": [["O", 0.1756, 0.8603, 0.1112], ["Sm", 0.5788, 0.8851, 0.8592], ["Sm", 0.8225, 0.5587, 0.3339], ["O", 0.182, 0.5232, 0.3201], ["Sm", 0.4026, 0.1932, 0.4026], ["Sm", 0.209, 0.2273, 0.0849], ["O", 0.4672, 0.0194, 0.7322], ["O", 0.0355, 0.0171, 0.3679], ["O", 0.9605, 0.854, 0.8153], ["O", 0.9693, 0.1754, 0.6262], ["Sm", 0.5905, 0.1616, 0.667], ["O", 0.4587, 0.375, 0.3246], ["Sm", 0.9848, 0.8403, 0.4563], ["O", 0.0672, 0.3346, 0.9793], ["Sm", 0.316, 0.0591, 0.8337], ["Sm", 0.1925, 0.5019, 0.9228], ["Sm", 0.6269, 0.3173, 0.2181], ["O", 0.3532, 0.5281, 0.5702], ["Sm", 0.5305, 0.4702, 0.4895], ["O", 0.7107, 0.7908, 0.9791], ["Sm", 0.2459, 0.6592, 0.4637], ["Sc", 0.6934, 0.7335, 0.5954], ["O", 0.4781, 0.6973, 0.922], ["O", 0.81, 0.6338, 0.7165], ["O", 0.5823, 0.898, 0.216], ["O", 0.3084, 0.7755, 0.6137], ["O", 0.32, 0.1222, 0.2192], ["O", 0.0603, 0.948, 0.6098], ["Sm", 0.6688, 0.0184, 0.4017], ["O", 0.5327, 0.4552, 0.0987], ["Sm", 0.1942, 0.9697, 0.2716], ["O", 0.6702, 0.6238, 0.4529], ["O", 0.9495, 0.52, 0.1821], ["O", 0.7458, 0.1317, 0.5519], ["O", 0.518, 0.079, 0.5067], ["O", 0.8026, 0.0081, 0.2506], ["O", 0.6923, 0.6528, 0.2025], ["O", 0.8257, 0.282, 0.1027], ["Sm", 0.304, 0.7821, 0.9849], ["Sm", 0.1226, 0.1121, 0.5239], ["Sm", 0.1378, 0.8062, 0.7185], ["Sc", 0.9205, 0.4362, 0.0341], ["O", 0.5879, 0.1966, 0.0486], ["O", 0.2984, 0.3912, 0.0647], ["O", 0.5684, 0.1497, 0.2893], ["Sm", 0.5634, 0.7367, 0.3248], ["O", 0.5867, 0.8521, 0.471], ["Sm", 0.037, 0.9493, 0.9805], ["Sm", 0.9295, 0.1438, 0.2313], ["O", 0.946, 0.7971, 0.0642], ["O", 0.4319, 0.942, 0.9743], ["O", 0.9348, 0.109, 0.8801], ["O", 0.9841, 0.2588, 0.3738], ["O", 0.4067, 0.6397, 0.3435], ["O", 0.1235, 0.4272, 0.728], ["Sm", 0.0338, 0.2589, 0.7883], ["Sm", 0.3503, 0.5033, 0.2112], ["O", 0.7023, 0.0402, 0.8073], ["O", 0.1959, 0.9195, 0.8719], ["O", 0.8154, 0.8651, 0.5642], ["Sc", 0.7168, 0.4678, 0.7703], ["O", 0.366, 0.4437, 0.8222], ["O", 0.9541, 0.4739, 0.4802], ["O", 0.7205, 0.3836, 0.3814], ["Sm", 0.078, 0.6907, 0.1879], ["Sm", 0.2969, 0.3584, 0.6542], ["Sm", 0.4654, 0.3382, 0.9547], ["O", 0.3486, 0.1817, 0.9684], ["Sm", 0.4862, 0.053, 0.1315], ["O", 0.6343, 0.3032, 0.8232], ["O", 0.2387, 0.623, 0.0855], ["O", 0.2181, 0.2907, 0.4744], ["Sm", 0.8716, 0.7051, 0.8973], ["O", 0.76, 0.5172, 0.9427], ["Sm", 0.4181, 0.6321, 0.7354], ["O", 0.2885, 0.0221, 0.4525], ["Sm", 0.9785, 0.5401, 0.6643], ["O", 0.8588, 0.379, 0.7047], ["O", 0.0757, 0.087, 0.1238], ["O", 0.4734, 0.3002, 0.5782], ["O", 0.9002, 0.7396, 0.3094], ["Sm", 0.7845, 0.8323, 0.1677], ["Sm", 0.8495, 0.2938, 0.5183], ["Sm", 0.6173, 0.616, 0.0274], ["Sm", 0.4323, 0.9181, 0.5678], ["O", 0.587, 0.5324, 0.6734], ["Sc", 0.0935, 0.395, 0.398], ["O", 0.9997, 0.5612, 0.9125], ["O", 0.0698, 0.6882, 0.5741], ["O", 0.2397, 0.6738, 0.8324], ["O", 0.2085, 0.182, 0.722], ["Sm", 0.879, 0.0052, 0.697], ["O", 0.1513, 0.7873, 0.3468], ["Sm", 0.7471, 0.1854, 0.9362], ["O", 0.5542, 0.7848, 0.6969]]}, "structure_after_r2scan": {"lattice_angstrom": [[11.523, 0.393, -0.244], [0.393, 11.593, 0.229], [-0.244, 0.229, 11.499]], "sites_fractional": [["O", 0.1805, 0.8593, 0.1045], ["Sm", 0.5815, 0.8837, 0.8594], ["Sm", 0.82, 0.5525, 0.3325], ["O", 0.1787, 0.5298, 0.3148], ["Sm", 0.4001, 0.1942, 0.4026], ["Sm", 0.2066, 0.2289, 0.087], ["O", 0.4628, 0.022, 0.7342], ["O", 0.0494, 0.022, 0.3616], ["O", 0.9653, 0.8508, 0.812], ["O", 0.9679, 0.175, 0.6311], ["Sm", 0.587, 0.1602, 0.6704], ["O", 0.463, 0.3677, 0.3266], ["Sm", 0.9732, 0.8556, 0.4326], ["O", 0.0576, 0.3385, 0.9774], ["Sm", 0.3137, 0.064, 0.8357], ["Sm", 0.1879, 0.5088, 0.9264], ["Sm", 0.628, 0.3109, 0.2232], ["O", 0.3521, 0.5283, 0.572], ["Sm", 0.5257, 0.4706, 0.4888], ["O", 0.7158, 0.7766, 0.9801], ["Sm", 0.2388, 0.6585, 0.4585], ["Sc", 0.6918, 0.7397, 0.5931], ["O", 0.4846, 0.6949, 0.9159], ["O", 0.8092, 0.6373, 0.7195], ["O", 0.5935, 0.9008, 0.2217], ["O", 0.3076, 0.7719, 0.6101], ["O", 0.3237, 0.1206, 0.2216], ["O", 0.0445, 0.9529, 0.5935], ["Sm", 0.6721, 0.0036, 0.4139], ["O", 0.5321, 0.4513, 0.097], ["Sm", 0.2015, 0.9686, 0.2673], ["O", 0.6821, 0.6294, 0.4572], ["O", 0.9615, 0.4553, 0.2203], ["O", 0.7442, 0.1327, 0.5586], ["O", 0.5206, 0.0743, 0.5135], ["O", 0.8261, 0.9836, 0.2831], ["O", 0.6894, 0.6512, 0.2], ["O", 0.8241, 0.2788, 0.1062], ["Sm", 0.31, 0.7825, 0.9787], ["Sm", 0.1166, 0.1231, 0.5151], ["Sm", 0.1352, 0.8107, 0.7073], ["Sc", 0.9259, 0.427, 0.0532], ["O", 0.5929, 0.1918, 0.0495], ["O", 0.2964, 0.3898, 0.0647], ["O", 0.5711, 0.1445, 0.2919], ["Sm", 0.56, 0.7336, 0.3236], ["O", 0.5741, 0.8451, 0.4701], ["Sm", 0.0396, 0.9552, 0.9745], ["Sm", 0.9286, 0.1372, 0.2378], ["O", 0.943, 0.818, 0.0619], ["O", 0.4352, 0.9387, 0.9758], ["O", 0.9354, 0.1143, 0.8741], ["O", 0.9809, 0.2486, 0.3842], ["O", 0.4151, 0.6246, 0.3535], ["O", 0.1103, 0.4463, 0.7383], ["Sm", 0.0259, 0.2692, 0.7857], ["Sm", 0.3496, 0.5003, 0.2138], ["O", 0.7014, 0.0392, 0.8159], ["O", 0.1973, 0.9239, 0.8604], ["O", 0.8014, 0.87, 0.5523], ["Sc", 0.7254, 0.4695, 0.7706], ["O", 0.3597, 0.4442, 0.8172], ["O", 0.9566, 0.4668, 0.4718], ["O", 0.7121, 0.3898, 0.383], ["Sm", 0.0833, 0.6933, 0.1735], ["Sm", 0.2847, 0.3653, 0.6469], ["Sm", 0.4627, 0.3377, 0.9556], ["O", 0.3498, 0.1803, 0.9754], ["Sm", 0.4876, 0.0566, 0.1294], ["O", 0.6433, 0.3139, 0.8243], ["O", 0.2523, 0.6274, 0.0824], ["O", 0.2094, 0.2996, 0.4593], ["Sm", 0.8801, 0.7059, 0.903], ["O", 0.7801, 0.5088, 0.9421], ["Sm", 0.4181, 0.6293, 0.7332], ["O", 0.2879, 0.0268, 0.4541], ["Sm", 0.9696, 0.5519, 0.6391], ["O", 0.8601, 0.3876, 0.6964], ["O", 0.0767, 0.0888, 0.1254], ["O", 0.4627, 0.3006, 0.5779], ["O", 0.907, 0.7222, 0.2965], ["Sm", 0.783, 0.8293, 0.1691], ["Sm", 0.8446, 0.2938, 0.5189], ["Sm", 0.6268, 0.6031, 0.0238], ["Sm", 0.4275, 0.9181, 0.5719], ["O", 0.5902, 0.5299, 0.673], ["Sc", 0.0743, 0.3995, 0.3656], ["O", 0.0098, 0.5796, 0.0013], ["O", 0.0651, 0.697, 0.5605], ["O", 0.2374, 0.6752, 0.8326], ["O", 0.2021, 0.1956, 0.7193], ["Sm", 0.8776, 0.0108, 0.6918], ["O", 0.1455, 0.7937, 0.3362], ["Sm", 0.7512, 0.1874, 0.9387], ["O", 0.5595, 0.7851, 0.6974]]}, "run_times": ["r²SCAN and HSE06 on the channel's crystal in our DFT code (8 atoms): 8 s on 16 vCPUs (Intel Xeon).", "melt, quench and vibrations of the glass with PET-MAD, 6 runs (95 atoms): 915 to 1,081 s each on 4 vCPUs (AMD EPYC, Intel Xeon).", "r²SCAN relaxation of the glass in our DFT code, 6 runs (95 atoms): 139 to 504 s each on 16 vCPUs (Intel Xeon).", "levels of the glass in our DFT code, once with HSE06 and twice with dielectric-dependent PBE0, 6 runs (95 atoms): 301 to 598 s each on 16 vCPUs (AMD EPYC, Intel Xeon).", "melt and quench of the insulator on the channel with PET-MAD, 10 runs (270 atoms): 989 to 1,342 s each on 16 vCPUs (AMD EPYC).", "r²SCAN relaxation of the stack in our DFT code, 10 runs (366 atoms): 216 to 418 s each on 16 vCPUs (AMD EPYC, Intel Xeon)."]}